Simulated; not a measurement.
{"formula": "Nb2FePtSn2", "space_group": "I-42d", "property": "band gap under pressure", "method": {"name": "r²SCAN, from cells of slightly less and more volume with the shape and atoms relaxed, at 0 K", "program": "dft", "known_error": "In our tests of r²SCAN on nine mostly stiff crystals without moments, the gap's dE/d ln V was on average 1.0 eV from the measured one and its dE/dP 7 meV per GPa, though a soft crystal's error per GPa can be many times that."}, "notes": ["The slopes leave out spin–orbit coupling, which can change them.", "The remaining notes are on the crystal's structure and ground state.", "In an intermetallic compound, boride, carbide or silicide of a transition metal, the gap in r²SCAN can be too wide as well as too narrow."], "caution": "Some of these results are doubtful; see the notes after them.", "values": {"gap_slope_with_pressure_meV_per_GPa": 2.4, "gap_slope_with_log_volume_eV": -0.41, "least_direct_gap_slope_with_log_volume_eV": -0.53, "hydrostatic_bulk_modulus_GPa": 171}, "structure": {"cell": {"a": 6.118, "c": 12.12}, "sites": [["Nb", "8d", 0.2327, 0.25, 0.125], ["Fe", "4a", 0, 0, 0], ["Pt", "4b", 0, 0, 0.5], ["Sn", "8d", 0.7611, 0.25, 0.125]], "relaxed_in": "r²SCAN", "starting_structure": "a calculated one from the Open Quantum Materials Database"}, "ground_state": {"method": "r²SCAN", "program": "dft", "energy_above_hull_meV_per_atom": 0, "band_gap_eV": 0.7, "band_gap_with_spin_orbit_eV": 0.68, "magnetic_order": "none"}, "notes_on_the_results": {"notes": ["With 2% less and more volume (steps of 0.02 in ln V), and the shape and atoms relaxed, the pressure changes by +3.57 and −3.26 GPa, which is a bulk modulus of 171 GPa. Each 1% of volume changes a by 0.33% and c by 0.34%.", "The r²SCAN gap changes by +8 meV when squeezed and by −9 meV when stretched, so dE/d ln V is −0.41 eV and dE/dP is 2.4 meV per GPa.", "The least direct gap changes by +10 meV when squeezed and by −11 meV when stretched, so its dE/d ln V is −0.53 eV and its dE/dP is 3.1 meV per GPa.", "A slope of under 1 eV in the volume is within the method's error, so even its sign is unsure."]}, "run_times": {"this_property": ["r²SCAN relaxation in a fixed cell, 5 runs (12 atoms, 200 k-points): from 12 s (1 step) to 19 s (4 steps) on 16 vCPUs (AMD EPYC), summing to 77 s.", "r²SCAN single point with band energies, 3 runs (12 atoms, 5×5×5 k-mesh, bands at 32 k-points): 28 to 29 s each on 4 vCPUs (AMD EPYC), summing to 85 s.", "Together these used 26 vCPU-minutes."]}}